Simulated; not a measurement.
{"material": "amorphous SiO₂/largely crystalline HfO₂ with an oxide layer of 75% Ra and 25% Y", "family": "dipole layers between amorphous silica and largely crystalline hafnia", "design": {"dopant": "Ra", "codopant": "Y", "share": 25}, "added_cations_1e14_per_cm2": {"Ra": 5.44, "Y": 1.81}, "method": "Learned potentials made this structure. NEP89 quenched the two films, and PET-MAD relaxed them, and then, with every mass set to 25 u, melted the middle of the stack at 5000 K, held it at 3200 K for 4.5 ps, cooled it to 1400 K in 9 ps and then to 100 K, and relaxed it. r²SCAN at 500 eV (PAW, Γ point, dipole correction) then relaxed it for up to 12 steps, towards 0.12 eV/Å. Atoms tagged 0 stayed where the potentials put them, and those tagged 2 moved as one body. The undoped stacks' and crystalline oxides' values were calculated beforehand in the DFT code, with the same PAW files. A threshold shift is the vacuum step of a blank, which is the same stack with a layer of HfO₂, less this stack's.", "check_against_measurements": "This method missed its check: for six elements, differences between mean shifts were 0.32 V off, where 0.25 was allowed and predicting no change gives 0.44. That supports a large change's direction, and not its size. The other quantities are unchecked. No measured shift was compared for Ra. Measured with Y alone, in other stacks: −0.14 V for 0.1 nm of its oxide, and −0.22 V for 0.7 nm (Zheng et al., IEEE Transactions on Electron Devices, 2022).", "limits": "There is no silicon channel, gate metal or fixed charge, and the layer was put at the interface by hand. The potentials have no explicit long-range electrostatics. PET-MAD's energies favour large dipoles more than r²SCAN's do, so it probably exaggerates differences between layers. The slab's free faces can set its gap. The melt's height is fixed by an assumed volume for each oxide, which the added thickness mostly repeats.", "note": "This is one small glass. Its step scatters from glass to glass by 0.6 to 1.2 V, depending on the layer, so only the mean of many is a prediction. A state's shares are as the DFT code divides it among the atoms, and another division would give other shares.", "zero_of_the_shifts": "The blank only adds HfO₂ to HfO₂, which should shift nothing, yet its vacuum step lies 0.26 ± 0.05 V from that of the stack with no layer, for an unknown cause. So the zero of these shifts is unsure by about that much, and those from the blank were mostly more negative than the measured ones.", "threshold_shift_of_all_cells_V": {"mean": -0.952, "standard_error": 0.089, "cells": 128, "mean_from_the_stack_with_no_layer": -0.687}, "r2SCAN": {"vacuum_step_hafnia_less_silica_eV": -1.428, "slab_gap_eV": 3.916, "highest_filled_state_shares": {"Si": 0.0, "O": 0.95, "Hf": 0.05, "Ra": 0.0, "Y": 0.0}, "lowest_empty_state_shares": {"Si": 0.0, "O": 0.53, "Hf": 0.19, "Ra": 0.28, "Y": 0.0}, "threshold_shift_V": -0.173, "largest_force_left_eV_per_angstrom": 0.071, "dopants": {"Ra": {"effective_coordination_number": 6.21, "oxygen_bond_angstrom": 2.791, "share_of_its_oxygens_on_Si": 0.26, "share_of_its_oxygens_on_Hf": 0.82}, "Y": {"effective_coordination_number": 5.06, "oxygen_bond_angstrom": 2.198, "share_of_its_oxygens_on_Si": 0.82, "share_of_its_oxygens_on_Hf": 0.45}}, "Si_O_Si_bridges": 42, "oxygens_on_one_Si": 12, "O_O_bonds": 0}, "structure_from_the_learned_potentials": {"cell_angstrom": [10.5, 10.5, 30.0], "elements": "Si Si Si Si O Si O O O O O O O O Si O Si O O O O Si Si O Si O Si Si O Si O Si O O Si O O Si Si O Si O O O Si O Si O O O O O O O O Si O O O Si O O O O O O Si O O O Si O O O O Hf Hf Hf O O Hf O Hf O Hf O O Hf O O Hf Hf O O Hf Hf O O Hf Hf O O O O Hf O O Hf O Hf O O Hf O O O O O O O Hf O O O O Hf Hf O O O O O Hf Hf O O O O O O O O Hf Hf O Ra Ra Ra O Ra Ra O O O Y O O O O Y Ra", "tags": "10110101010010101001100110010000001010010001110011011111001011010101111012222222211112211112212111111122111221212121221211121121221112221212222211111111111111111", "positions_angstrom": [[5.688, 10.28, 11.784], [0.029, 0.477, 6.415], [5.136, 2.708, 12.46], [1.83, 0.46, 9.994], [0.359, 4.674, 5.776], [1.134, 2.289, 12.553], [9.82, 3.483, 7.798], [10.131, 0.643, 15.718], [0.684, 6.24, 7.985], [8.28, 8.168, 12.004], [0.181, 1.954, 5.763], [3.672, 9.9, 8.067], [10.134, 7.246, 10.453], [10.15, 7.222, 5.786], [4.466, 4.04, 9.664], [7.643, 7.976, 5.864], [10.319, 6.056, 9.342], [6.54, 6.491, 7.663], [8.519, 3.264, 5.495], [5.56, 10.256, 10.171], [2.11, 6.405, 11.644], [5.299, 6.483, 8.674], [2.772, 0.63, 7.465], [0.313, 7.64, 16.054], [8.627, 9.745, 11.824], [7.267, 3.893, 7.717], [9.726, 9.904, 8.936], [4.041, 2.995, 15.235], [4.418, 3.445, 8.166], [9.18, 8.419, 6.291], [9.658, 9.838, 5.615], [4.358, 3.107, 6.596], [4.987, 6.878, 5.584], [2.139, 1.494, 8.694], [1.871, 4.894, 11.057], [1.559, 10.446, 6.623], [5.033, 9.131, 12.664], [0.732, 6.16, 6.355], [6.57, 6.749, 6.074], [4.914, 7.927, 9.402], [3.713, 6.039, 6.246], [9.44, 8.628, 7.91], [3.912, 6.239, 7.85], [4.846, 3.077, 10.912], [4.309, 9.432, 9.492], [4.125, 3.246, 13.623], [8.556, 4.02, 8.672], [9.779, 0.637, 7.859], [4.861, 1.072, 12.475], [8.747, 5.555, 12.179], [2.232, 6.563, 5.854], [1.407, 1.36, 11.257], [5.496, 5.303, 9.753], [9.738, 10.101, 12.94], [8.32, 3.119, 9.95], [9.366, 6.973, 11.892], [7.074, 5.351, 5.424], [8.817, 5.601, 8.995], [10.131, 2.659, 12.93], [9.993, 3.36, 6.186], [0.476, 4.856, 10.25], [3.081, 9.982, 10.482], [3.708, 4.437, 5.898], [0.728, 9.868, 9.563], [3.584, 1.677, 6.507], [2.345, 6.452, 14.213], [7.146, 3.866, 6.092], [2.989, 4.562, 9.989], [1.776, 8.831, 13.195], [8.796, 10.076, 10.239], [1.683, 7.225, 12.984], [5.812, 2.971, 5.862], [1.958, 10.063, 15.566], [0.673, 6.701, 24.523], [7.677, 6.701, 24.516], [4.176, 0.082, 23.046], [5.925, 2.747, 24.146], [7.676, 0.084, 23.047], [5.926, 4.217, 22.753], [9.428, 6.746, 22.56], [9.425, 2.746, 24.153], [3.746, 0.234, 20.674], [7.164, 4.343, 16.196], [8.638, 5.499, 15.498], [1.54, 1.559, 16.031], [5.927, 6.745, 22.56], [9.426, 4.218, 22.762], [2.698, 6.697, 20.44], [0.012, 7.157, 13.101], [4.075, 1.364, 15.589], [0.068, 9.359, 14.671], [7.676, 5.332, 23.043], [7.672, 3.894, 24.573], [0.838, 5.453, 20.894], [0.676, 5.334, 23.049], [0.988, 7.599, 17.929], [8.706, 8.638, 15.132], [1.814, 1.562, 13.852], [9.581, 6.479, 20.45], [8.563, 7.242, 16.553], [6.677, 6.273, 16.87], [6.601, 3.01, 12.946], [2.422, 1.498, 22.563], [2.425, 9.47, 22.762], [8.664, 9.583, 19.155], [1.194, 8.076, 20.135], [4.536, 9.187, 15.457], [0.674, 0.084, 23.049], [5.928, 1.494, 22.563], [5.331, 9.772, 20.128], [2.422, 6.748, 22.565], [2.324, 6.171, 18.497], [4.176, 5.333, 23.044], [3.971, 5.197, 20.853], [4.177, 6.699, 24.519], [7.951, 3.643, 17.841], [9.425, 9.469, 22.757], [4.176, 3.892, 24.572], [8.523, 0.968, 18.418], [5.926, 9.466, 22.756], [9.068, 2.069, 16.921], [8.42, 8.035, 20.374], [7.238, 10.414, 20.576], [0.675, 1.452, 24.524], [9.697, 6.639, 18.337], [3.722, 10.161, 16.973], [2.426, 2.746, 24.149], [7.713, 8.685, 17.742], [7.674, 9.143, 24.574], [0.672, 9.144, 24.574], [2.277, 0.926, 17.958], [2.727, 8.734, 17.912], [1.748, 10.006, 19.598], [2.424, 7.997, 24.15], [4.176, 9.141, 24.573], [0.676, 3.894, 24.576], [8.084, 5.248, 20.814], [7.676, 1.452, 24.523], [5.248, 10.216, 18.244], [4.175, 1.45, 24.518], [2.426, 4.219, 22.76], [9.425, 1.497, 22.566], [5.926, 7.995, 24.146], [9.425, 7.996, 24.146], [2.594, 3.39, 15.833], [4.071, 6.636, 16.041], [2.436, 2.967, 20.248], [6.126, 6.266, 19.554], [1.808, 3.782, 12.248], [6.907, 10.491, 15.027], [8.132, 2.562, 20.438], [7.25, 0.069, 12.208], [7.856, 2.555, 15.452], [0.099, 9.474, 18.416], [8.408, 3.496, 11.959], [4.302, 8.027, 20.242], [0.68, 0.461, 20.82], [5.184, 3.903, 15.94], [0.322, 2.894, 16.963], [3.367, 10.192, 13.705], [0.434, 4.758, 14.754]]}, "structure_after_r2SCAN": {"cell_angstrom": [10.5, 10.5, 30.0], "elements": "Si Si Si Si O Si O O O O O O O O Si O Si O O O O Si Si O Si O Si Si O Si O Si O O Si O O Si Si O Si O O O Si O Si O O O O O O O O Si O O O Si O O O O O O Si O O O Si O O O O Hf Hf Hf O O Hf O Hf O Hf O O Hf O O Hf Hf O O Hf Hf O O Hf Hf O O O O Hf O O Hf O Hf O O Hf O O O O O O O Hf O O O O Hf Hf O O O O O Hf Hf O O O O O O O O Hf Hf O Ra Ra Ra O Ra Ra O O O Y O O O O Y Ra", "tags": "10110101010010101001100110010000001010010001110011011111001011010101111012222222211112211112212111111122111221212121221211121121221112221212222211111111111111111", "positions_angstrom": [[5.709, 10.316, 11.743], [0.029, 0.477, 6.415], [5.144, 2.744, 12.432], [1.832, 0.482, 10.005], [0.359, 4.674, 5.776], [1.204, 2.372, 12.532], [9.82, 3.483, 7.798], [10.143, 0.784, 15.635], [0.684, 6.24, 7.985], [8.292, 8.224, 11.953], [0.181, 1.954, 5.763], [3.672, 9.9, 8.067], [10.116, 7.303, 10.384], [10.15, 7.222, 5.786], [4.45, 4.052, 9.654], [7.643, 7.976, 5.864], [10.312, 6.074, 9.337], [6.54, 6.491, 7.663], [8.519, 3.264, 5.495], [5.563, 10.301, 10.127], [2.158, 6.496, 11.544], [5.299, 6.483, 8.674], [2.772, 0.63, 7.465], [0.269, 7.799, 15.818], [8.622, 9.794, 11.763], [7.267, 3.893, 7.717], [9.726, 9.904, 8.936], [4.083, 3.029, 15.208], [4.418, 3.445, 8.166], [9.18, 8.419, 6.291], [9.658, 9.838, 5.615], [4.358, 3.107, 6.596], [4.987, 6.878, 5.584], [2.139, 1.494, 8.694], [1.899, 4.968, 11.028], [1.559, 10.446, 6.623], [5.024, 9.149, 12.56], [0.732, 6.16, 6.355], [6.57, 6.749, 6.074], [4.922, 7.936, 9.397], [3.713, 6.039, 6.246], [9.44, 8.628, 7.91], [3.912, 6.239, 7.85], [4.798, 3.072, 10.887], [4.313, 9.442, 9.496], [4.14, 3.276, 13.595], [8.556, 4.02, 8.672], [9.779, 0.637, 7.859], [4.912, 1.105, 12.467], [8.674, 5.609, 12.05], [2.232, 6.563, 5.854], [1.455, 1.436, 11.234], [5.493, 5.304, 9.75], [9.798, 10.224, 12.766], [8.337, 3.124, 9.955], [9.349, 7.009, 11.826], [7.074, 5.351, 5.424], [8.817, 5.601, 8.995], [10.209, 2.759, 12.914], [9.993, 3.36, 6.186], [0.473, 4.901, 10.271], [3.082, 9.999, 10.477], [3.708, 4.437, 5.898], [0.708, 9.898, 9.601], [3.584, 1.677, 6.507], [2.368, 6.523, 14.104], [7.146, 3.866, 6.092], [2.977, 4.6, 9.928], [1.76, 8.896, 13.111], [8.73, 10.102, 10.168], [1.681, 7.288, 12.893], [5.812, 2.971, 5.862], [1.98, 10.152, 15.501], [0.495, 6.727, 24.182], [7.498, 6.726, 24.174], [3.998, 0.108, 22.704], [5.747, 2.772, 23.804], [7.498, 0.11, 22.706], [5.747, 4.243, 22.412], [9.25, 6.771, 22.219], [9.247, 2.772, 23.811], [3.747, 0.094, 20.484], [7.229, 4.468, 15.955], [8.647, 5.641, 15.212], [1.565, 1.607, 16.013], [5.749, 6.77, 22.219], [9.248, 4.243, 22.42], [2.571, 6.674, 20.108], [0.029, 7.133, 12.984], [4.159, 1.417, 15.572], [0.064, 9.514, 14.529], [7.498, 5.358, 22.701], [7.494, 3.92, 24.232], [0.629, 5.488, 20.557], [0.498, 5.36, 22.707], [0.916, 7.733, 17.681], [8.7, 8.779, 14.828], [1.878, 1.615, 13.808], [9.363, 6.528, 20.119], [8.535, 7.39, 16.266], [6.709, 6.411, 16.634], [6.596, 3.123, 12.9], [2.244, 1.523, 22.222], [2.246, 9.496, 22.42], [8.664, 9.714, 18.931], [1.104, 8.109, 19.904], [4.541, 9.225, 15.369], [0.496, 0.11, 22.707], [5.749, 1.52, 22.221], [5.36, 9.596, 20.024], [2.244, 6.774, 22.223], [2.187, 6.2, 18.172], [3.998, 5.358, 22.703], [3.786, 5.146, 20.531], [3.999, 6.725, 24.177], [7.946, 3.818, 17.66], [9.246, 9.494, 22.415], [3.998, 3.917, 24.23], [8.438, 1.119, 18.295], [5.748, 9.492, 22.415], [9.103, 2.224, 16.855], [8.11, 8.029, 19.931], [7.223, 10.443, 20.443], [0.497, 1.477, 24.182], [9.633, 6.744, 18.039], [3.777, 10.187, 16.892], [2.247, 2.772, 23.807], [7.827, 8.976, 17.367], [7.496, 9.168, 24.232], [0.494, 9.17, 24.232], [2.339, 0.97, 17.893], [2.706, 8.791, 17.792], [1.784, 10.018, 19.484], [2.246, 8.022, 23.808], [3.998, 9.167, 24.231], [0.498, 3.92, 24.234], [7.915, 5.278, 20.512], [7.498, 1.477, 24.181], [5.302, 10.175, 18.167], [3.997, 1.475, 24.176], [2.248, 4.244, 22.418], [9.247, 1.523, 22.225], [5.748, 8.02, 23.804], [9.246, 8.021, 23.805], [2.635, 3.43, 15.797], [4.065, 6.637, 15.918], [1.912, 3.095, 19.832], [5.952, 6.074, 19.182], [1.884, 3.866, 12.228], [6.919, 10.626, 15.018], [7.489, 2.619, 20.214], [7.26, 0.113, 12.18], [8.031, 2.732, 15.277], [0.088, 9.58, 18.204], [8.449, 3.532, 11.968], [4.237, 7.912, 19.962], [0.521, 0.441, 20.54], [5.23, 3.962, 15.883], [0.396, 2.924, 17.089], [3.403, 10.208, 13.66], [0.498, 4.824, 14.736]]}, "run_times": ["melt and quench of 2 cells with the learned potential PET-MAD, 64 runs (161 atoms): 4,298 to 8,013 s each on 4 vCPUs (AMD EPYC).", "r²SCAN relaxation, 128 runs (161 atoms): 317 to 2,439 s each on 16 vCPUs (AMD EPYC, Intel Xeon).", "HSE06 single point, 4 runs (161 atoms): 705 to 939 s each on 16 vCPUs (AMD EPYC, Intel Xeon)."]}